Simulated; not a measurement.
{"formula": "Rb3KNa2Br6", "space_group": "C2/m", "property": "band gap", "method": {"name": "HSE06, without phonons or spin–orbit coupling, but for the values that name the coupling", "program": "dft"}, "notes": ["The change that spin–orbit coupling makes to the gap is from HSE06 made self-consistent with it."], "values": {"band_gap_eV": 5.39, "gap_type": "direct", "valence_top_at": "Γ", "conduction_bottom_at": "Γ", "least_direct_gap_eV": 5.39, "band_gap_with_spin_orbit_eV": 5.22, "least_direct_gap_with_spin_orbit_eV": 5.22}, "structure": {"cell": {"a": 20.044, "b": 4.558, "c": 9.247, "beta": 104.35}, "sites": [["Rb", "2a", 0, 0, 0], ["Rb", "4i", 0.3362, 0, 0.6681], ["K", "2c", 0, 0, 0.5], ["Na", "4i", 0.3297, 0, 0.1608], ["Br", "4i", 0.1658, 0, 0.6098], ["Br", "4i", 0.1747, 0, 0.0638], ["Br", "4i", 0.4876, 0, 0.2517]], "relaxed_in": "r²SCAN+rVV10", "starting_structure": "a calculated one from the Alexandria database"}, "ground_state": {"method": "r²SCAN+rVV10", "program": "dft", "energy_above_hull_meV_per_atom": 28, "band_gap_eV": 4.76, "magnetic_order": "none"}, "notes_on_the_results": {"on_the_method": {"known_error": "In our tests on ten ionic halides to which it gave 4 to 6 eV, HSE06 was 1.1 to 2.6 eV narrower than the measured band gap."}}, "run_times": {"this_property": ["HSE06 single point with band energies (12 atoms, 15 k-points, bands at 5 k-points): 15 s on 16 vCPUs (Intel Xeon).", "r²SCAN+SOC single point with band energies (12 atoms, 15 k-points, with a search for the band edges over many further k-points): 15 s on 16 vCPUs (Intel Xeon).", "HSE06+SOC single point (12 atoms, 15 k-points): 49 s on 16 vCPUs (Intel Xeon).", "r²SCAN single point, 2 runs (12 atoms): 7 s (24 k-points) and 20 s (96 k-points) on 4 vCPUs (Intel Xeon).", "r²SCAN single point with band energies (12 atoms, 24 k-points, bands at 74 k-points): 11 s on 16 vCPUs (Intel Xeon).", "r²SCAN single point with band energies (12 atoms, 24 k-points, bands at 5 k-points): 10 s on 4 vCPUs (Intel Xeon).", "Together these used 26 vCPU-minutes."]}}